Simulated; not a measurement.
{"formula": "C7H6N4O2", "space_group": "P2_1/c", "property": "orbital make-up of the electronic states", "method": {"name": "r²SCAN+rVV10, with Löwdin's projections of the states", "program": "our DFT code", "known_error": "In our tests on 61 crystals, our DFT code and VASP agreed within 0.05 eV on a centre and 1 point on a share nine times in ten, but another choice of orbitals often changes a share by 10 to 60% of itself, and typically moves a centre by 0.1 eV, or by 0.3 for an early metal's d and 0.7 for a metal's p."}, "notes": ["Our DFT code projects the states on free atoms' orbitals, made orthogonal by Löwdin's method, and our own script averages over energy, so counts and shares are approximate.", "A shell's centre is the mean energy of the middle 80% of its filled states, over all its element's atoms, and its marks are the means around their 10% and 90% points. Its count includes its share of the bonds, so a formally empty shell has one too.", "Energies are from the valence-band top, and states are counted down to −12 eV. A shell may have gaps between its marks, so its centre is a mean and needn't be a level. Weight in a distant band can pull a mark far out, and the centre too.", "The shares of the highest filled and the lowest empty state are means over any states that are degenerate with them. Those within 0.3 eV can differ, since a flatter band nearby can outweigh that state.", "The rest of the states lies in shells that aren't named, such as most elements' outer s, or in no orbital, as between the atoms.", "The remaining notes are on the crystal's structure and ground state.", "In a crystal of molecules, the gap in r²SCAN+rVV10 was typically 35 to 45% narrower than by G₀W₀ in our tests."], "caution": "Some of these results are doubtful; see the notes after them.", "structure": {"cell": {"a": 4.726, "b": 9.4, "c": 15.315, "beta": 92.56}, "sites": [["C", "4e", 0.0405, 0.2268, 0.2373], ["C", "4e", 0.0693, 0.1332, 0.1672], ["C", "4e", 0.2931, 0.7417, 0.4079], ["C", "4e", 0.3174, 0.1483, 0.5118], ["C", "4e", 0.3231, 0.6646, 0.8373], ["C", "4e", 0.4343, 0.6617, 0.5589], ["C", "4e", 0.4575, 0.0543, 0.6582], ["H", "4e", 0.1293, 0.5154, 0.0744], ["H", "4e", 0.1761, 0.2173, 0.296], ["H", "4e", 0.2281, 0.0501, 0.1718], ["H", "4e", 0.2577, 0.5908, 0.5439], ["H", "4e", 0.3714, 0.1017, 0.9273], ["H", "4e", 0.3885, 0.7272, 0.6153], ["O", "4e", 0.157, 0.1391, 0.4464], ["O", "4e", 0.4171, 0.5337, 0.2146], ["N", "4e", 0.0951, 0.6404, 0.4053], ["N", "4e", 0.155, 0.6726, 0.7652], ["N", "4e", 0.2907, 0.0582, 0.5816], ["N", "4e", 0.4692, 0.747, 0.9824]], "relaxed_in": "r²SCAN+rVV10", "starting_structure": "a measured one from the Crystallography Open Database"}, "values": {"filled_shells": {"C 2p": {"electrons_per_atom": 2.4, "centre_eV": -5.66, "lower_mark_eV": -9.8, "upper_mark_eV": -1.5}, "H 1s": {"electrons_per_atom": 0.6, "centre_eV": -5.62, "lower_mark_eV": -9.6, "upper_mark_eV": -3.0}, "O 2p": {"electrons_per_atom": 4.6, "centre_eV": -3.22, "lower_mark_eV": -6.6, "upper_mark_eV": -0.8}, "N 2p": {"electrons_per_atom": 3.4, "centre_eV": -4.67, "lower_mark_eV": -10.0, "upper_mark_eV": -0.8}}, "shares_within_0.3_eV_of_the_valence_band_top_percent": {"N 2p": 37, "C 2p": 33, "O 2p": 18, "H 1s": 3, "the rest": 8}, "shares_within_0.3_eV_of_the_conduction_band_bottom_percent": {"N 2p": 45, "C 2p": 43, "O 2p": 9, "the rest": 4}, "shares_of_the_highest_filled_state_percent": {"C 2p": 37, "N 2p": 33, "O 2p": 20, "H 1s": 2, "the rest": 7}, "shares_of_the_lowest_empty_state_percent": {"N 2p": 44, "C 2p": 43, "O 2p": 9, "the rest": 3}}, "ground_state": {"method": "r²SCAN+rVV10", "program": "our DFT code", "energy_above_hull_meV_per_atom": 180, "magnetic_order": "none"}, "notes_on_the_results": {"notes": ["What a shell has below the lowest energy that is counted, as in the 2s bands of N, O and F, is left out, so its count can be short. That limit may run through a band here, so the marks and centres of N 2p may depend on it.", "The remaining notes are on the crystal's structure and ground state.", "Its volume ends 6% smaller than in the measured structure from which it began. The calculation leaves out thermal and zero-point expansion."]}, "run_times": {"this_property": ["Our DFT code, r²SCAN+rVV10 single point with density of states (76 atoms, 54 k-points, 288-point k-mesh for the density of states): 5.4 min on 16 vCPUs (Intel Xeon)."]}}